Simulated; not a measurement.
{"formula": "BaSrCaWO6", "space_group": "F-43m", "property": "lattice thermal conductivity", "of": {"temperature_K": 300}, "method": {"name": "harmonic phonons by finite displacements in r²SCAN", "program": "Our DFT code for the forces and phonopy 4.13 for the interpolation, with our own scripts for the force constants and sums", "known_error": "In our tests of r²SCAN, 11 of 136 crystals with a measured structure had an imaginary mode, and in 7 crystals whose lowest mode was at 20i to 73i cm⁻¹, VASP's lay within 9 cm⁻¹ of it."}, "notes": ["The values leave out spin–orbit coupling.", "The remaining notes are on the crystal's structure and ground state.", "In a wide-gap oxide of Ti, V, Nb, Ta, Mo or W, the gap in r²SCAN is typically 0 to 15% below the measured edge of absorption, by our tests."], "caution": "Some of these results are doubtful; see the notes after them.", "structure": {"cell": {"a": 8.336}, "sites": [["Ba", "4a", 0, 0, 0], ["Sr", "4b", 0.5, 0.5, 0.5], ["Ca", "4c", 0.25, 0.25, 0.25], ["W", "4d", 0.75, 0.75, 0.75], ["O", "24g", 0.52, 0.25, 0.25]], "relaxed_in": "r²SCAN", "starting_structure": "a calculated one from the Materials Project"}, "values": {"conductivity_W_per_m_K": null}, "ground_state": {"method": "r²SCAN", "program": "our DFT code", "energy_above_hull_meV_per_atom": 38, "magnetic_order": "none"}, "notes_on_the_results": {"notes": ["No conductivity was calculated, since the Boltzmann equation needs every phonon to be real.", "There are imaginary modes at 6 of the 6 wavevectors that were calculated. The lowest calculated mode is 150i cm⁻¹ at Γ. It has 100% of its kinetic energy on O. O moves furthest. So the crystal would distort at 0 K, unless zero-point motion prevents it. Heat can make such a structure stable, which harmonic phonons can't show.", "The remaining notes are on the crystal's structure and ground state.", "Another structure of this formula, one from the Materials Project in space group Cm, lies 25 meV per atom below the crystal."]}, "run_times": {"this_property": ["Our DFT code, r²SCAN single point, 7 runs (10 atoms, 128 k-points): 9 to 21 s each on 4 vCPUs (AMD EPYC), summing to 1.8 min.", "Our DFT code, r²SCAN single point, 31 runs: from 7 s (20 atoms, 64 k-points) to 31 s (40 atoms, 32 k-points) on 16 vCPUs, summing to 9.0 min.", "Our DFT code, r²SCAN DFPT permittivity and Born charges with their ground state (10 atoms, 4×4×4 k-mesh, further k-points of its own for the field's response): 13 s on 4 vCPUs (AMD EPYC).", "phonopy, phonon spectrum and thermal properties from given force constants (10 atoms): 3 s on 4 vCPUs (AMD EPYC).", "phonopy, phonon density of states from given force constants (10 atoms): 3 s on 4 vCPUs (AMD EPYC).", "Together these used 2.5 vCPU-hours."]}}